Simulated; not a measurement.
{"material": "amorphous Si₆₃N₃₇ at 2.671 g/cm³", "family": "covalent amorphous films", "design": {"base": "Si", "second": "N", "second_percent": 37, "third": null, "third_percent": 0, "fourth": null, "fourth_percent": 0, "packing": 99}, "nominal_atomic_percent": {"N": 37.0, "Si": 63.0}, "method": "One cell of this glass, which learned potentials quenched from the melt and DFT then relaxed. One cell's values scatter about the glass's. Springs hindered gas molecules from forming while it was hot, and where there is Si they also hinder any O from bonding to C or H. The density is an input. So fast a quench leaves far more dangling bonds than a real film has, and the composition may really crystallise or unmix. VASP then calculated the cells in r²SCAN+rVV10 at one k-point, without spin. A cell counts as relaxed if no force is over 0.15 eV/Å. A learned potential proposes how the ions follow a strain or a field, and directions in which it slides are pinned. That can leave one cell's modulus a fifth too high. The moduli are Voigt's averages, an upper bound. Neighbours are counted within 0.4 Å of the sum of their covalent radii but not across four-membered rings, and their means are over the atoms other than hydrogen. The mean bond length averages each kind of bond's median, and leaves out bonds to hydrogen. The formation energy is from the elements' crystals and molecules, whose runs had their own cutoff and k-meshes, with no correction. The electrons' responses are plain r²SCAN's. The spectrum is of independent electrons on a finer mesh, with the empty bands raised by HSE06's shift. The index is at 633 nm, from ε∞ in a finite field, with that spectrum's dispersion. A defect's absorption can pull a cell's index below √ε∞.", "check_against_measurements": {"summary": "Against measurements on deposited films, at their measured densities, this method's mean error, and its root-mean-square error in a change, were: Young's modulus 15% high and 31% (9 cases, and 4 with no value); index 31% high and 76% (10 cases, and 7 with no value); dielectric constant κ 4% low and 23% (13 cases, and 1 with no value). Over amorphous materials of all sorts, they were 1% high and 2% for 50 bond lengths, and 1% high and 13% for 53 coordination numbers. The index did no better than predicting no change. No formation energy or thermal conductivity was compared.", "properties": {"Young's modulus": {"bar": "missed, with an error in a change of 31%, against a bar of 22% and 143% for predicting no change", "least_change_taken_as_resolved": "37%"}, "dielectric constant κ": {"bar": "missed, with an error in a change of 23%, against a bar of 15% and 40% for predicting no change", "least_change_taken_as_resolved": "27%"}, "mean bond length": {"bar": "missed, with an error in a change of 2.7% among films, against a bar of 2% and 22% for predicting no change", "least_change_taken_as_resolved": "4%"}, "mean coordination number": {"bar": "missed, with an error in a change of 13% (15% among films), against a bar of 10% and 69% for predicting no change", "least_change_taken_as_resolved": "17%"}}, "failed": {"refractive index": "an error in a change of 76%, against a bar of 3.5% and 18% for predicting no change"}}, "atoms_in_the_cell": {"N": 36, "Si": 62}, "density_g_per_cm3": 2.671, "youngs_modulus_gpa": 182.252, "mean_coordination": 3.633, "mean_bond_length_angstrom": 1.988, "formation_energy_ev_per_atom": -0.544, "pressure_gpa": -0.192, "bulk_modulus_gpa": 124.018, "shear_modulus_gpa": 72.606, "hse06_gap_between_levels_at_gamma_ev": 0.918, "failures": ["It gave no response to a field. The electrons didn't reach self-consistency."], "structure_from_the_learned_potential": {"cubic_cell_side_angstrom": 11.176, "positions_angstrom": {"N": [[5.09, 7.128, 4.729], [4.578, 5.246, 1.922], [9.778, 4.905, 8.987], [2.243, 7.581, 4.394], [5.164, 0.602, 3.215], [1.93, 5.857, 2.183], [8.715, 8.183, 2.667], [6.426, 5.052, 6.052], [6.165, 3.052, 2.393], [10.611, 1.556, 1.13], [3.266, 6.272, 6.747], [3.206, 2.833, 2.737], [0.115, 5.885, 11.143], [3.289, 4.958, 4.437], [1.334, 9.917, 5.663], [7.898, 10.358, 3.448], [9.915, 0.694, 9.813], [1.536, 5.475, 8.895], [0.234, 1.86, 3.812], [9.674, 10.222, 0.969], [10.584, 7.753, 4.76], [9.431, 5.184, 5.118], [0.563, 3.626, 1.665], [10.684, 9.682, 7.947], [4.824, 1.513, 0.651], [1.998, 1.208, 0.16], [0.39, 3.152, 10.104], [7.896, 1.329, 0.902], [0.978, 4.752, 6.17], [7.839, 7.409, 5.156], [0.932, 7.543, 7.026], [9.032, 3.251, 2.853], [0.367, 8.259, 2.232], [9.5, 7.117, 7.341], [7.23, 5.416, 3.365], [10.187, 5.82, 2.597]], "Si": [[1.615, 5.977, 7.242], [6.397, 0.913, 8.998], [4.569, 6.025, 0.333], [10.231, 7.513, 3.061], [4.301, 8.619, 9.042], [7.639, 8.674, 3.958], [10.609, 2.582, 2.493], [4.103, 10.361, 3.357], [6.282, 10.677, 5.979], [6.863, 0.523, 3.877], [4.129, 0.15, 8.844], [3.171, 5.395, 9.65], [8.281, 7.177, 10.515], [4.728, 2.047, 2.311], [4.063, 3.334, 9.205], [6.362, 0.809, 0.125], [6.606, 6.214, 4.817], [6.027, 3.345, 5.854], [7.806, 9.268, 9.58], [8.356, 9.673, 1.894], [9.456, 0.654, 0.331], [2.018, 2.077, 4.012], [0.975, 8.226, 5.408], [8.665, 6.182, 8.52], [0.743, 2.404, 0.409], [10.5, 4.102, 5.975], [7.447, 2.429, 7.499], [10.642, 7.435, 10.537], [6.365, 3.781, 9.358], [2.333, 9.815, 9.133], [6.631, 9.688, 0.366], [6.135, 9.839, 8.153], [2.354, 3.857, 5.471], [2.542, 11.052, 4.966], [3.911, 2.861, 6.902], [3.503, 6.534, 5.06], [3.17, 4.672, 2.758], [0.372, 5.324, 1.59], [7.673, 2.205, 2.455], [8.945, 4.908, 3.452], [4.172, 0.577, 6.547], [10.691, 1.858, 5.444], [4.397, 6.529, 8.047], [3.564, 1.591, 10.644], [5.449, 8.809, 4.388], [0.15, 4.84, 9.777], [6.822, 5.36, 11.08], [3.195, 9.284, 1.51], [1.777, 10.58, 0.131], [8.672, 0.625, 6.55], [6.234, 4.742, 2.109], [6.517, 5.49, 7.739], [9.389, 6.866, 5.661], [1.049, 1.52, 7.218], [10.791, 2.018, 8.989], [11.126, 9.267, 0.808], [10.804, 7.969, 8.099], [1.95, 7.58, 2.638], [4.774, 8.342, 0.152], [9.461, 3.547, 7.952], [0.963, 10.431, 7.307], [9.412, 10.686, 8.575]]}}, "structure_relaxed_by_dft": {"cubic_cell_side_angstrom": 11.176, "positions_angstrom": {"N": [[5.074, 7.101, 4.698], [4.567, 5.258, 1.924], [9.741, 4.89, 9.003], [2.231, 7.561, 4.379], [5.143, 0.596, 3.223], [1.93, 5.882, 2.159], [8.683, 8.186, 2.669], [6.415, 4.983, 6.0], [6.174, 3.05, 2.413], [10.653, 1.576, 1.116], [3.284, 6.296, 6.755], [3.208, 2.83, 2.722], [0.06, 5.905, 11.145], [3.272, 4.94, 4.429], [1.317, 9.874, 5.667], [7.839, 10.343, 3.484], [9.969, 0.681, 9.843], [1.507, 5.534, 8.912], [0.309, 1.879, 3.751], [9.68, 10.241, 1.029], [10.554, 7.75, 4.749], [9.45, 5.181, 5.119], [0.585, 3.659, 1.641], [10.709, 9.609, 8.002], [4.859, 1.533, 0.648], [2.023, 1.194, 0.118], [0.392, 3.173, 10.102], [7.933, 1.342, 0.992], [1.035, 4.731, 6.177], [7.815, 7.394, 5.167], [0.9, 7.506, 7.002], [9.06, 3.242, 2.883], [0.35, 8.269, 2.232], [9.479, 7.078, 7.344], [7.245, 5.41, 3.354], [10.183, 5.824, 2.595]], "Si": [[1.636, 5.976, 7.246], [6.751, 1.359, 9.093], [4.575, 6.088, 0.352], [10.208, 7.518, 3.049], [4.396, 8.662, 9.049], [7.618, 8.656, 3.979], [10.639, 2.613, 2.461], [4.072, 10.362, 3.358], [5.965, 10.634, 5.963], [6.821, 0.514, 3.976], [4.015, 0.028, 8.876], [3.129, 5.474, 9.688], [8.203, 7.177, 10.425], [4.738, 2.042, 2.307], [3.885, 3.386, 9.242], [6.426, 0.862, 0.159], [6.594, 6.182, 4.806], [6.076, 3.241, 5.793], [7.772, 9.337, 9.567], [8.34, 9.703, 1.928], [9.483, 0.66, 0.37], [2.074, 2.072, 3.987], [0.948, 8.191, 5.387], [8.608, 6.12, 8.482], [0.786, 2.419, 0.392], [10.55, 4.121, 5.97], [7.718, 2.269, 7.213], [10.57, 7.436, 10.546], [6.161, 3.728, 9.382], [2.286, 9.611, 9.194], [6.644, 9.761, 0.374], [6.135, 10.205, 8.222], [2.411, 3.832, 5.494], [2.498, 11.022, 4.959], [3.998, 2.9, 6.932], [3.491, 6.518, 5.053], [3.158, 4.678, 2.745], [0.367, 5.353, 1.582], [7.678, 2.189, 2.553], [8.956, 4.904, 3.457], [3.984, 0.593, 6.609], [10.728, 1.908, 5.328], [4.437, 6.544, 8.051], [3.606, 1.578, 10.628], [5.414, 8.791, 4.39], [0.119, 4.858, 9.777], [6.773, 5.352, 11.075], [3.181, 9.324, 1.494], [1.757, 10.574, 0.107], [9.111, 0.59, 6.427], [6.234, 4.737, 2.101], [6.499, 5.35, 7.699], [9.371, 6.853, 5.663], [0.862, 1.391, 7.214], [10.78, 2.034, 9.016], [11.108, 9.266, 0.806], [10.795, 7.896, 8.12], [1.947, 7.597, 2.619], [4.803, 8.397, 0.175], [9.506, 3.54, 7.926], [1.001, 10.309, 7.353], [9.485, 10.681, 8.589]]}}, "run_times": ["melt and quenches on learned NEPs in LAMMPS, and an anneal on PET-MAD-S 1.6, 6 runs (98 to 102 atoms): 4,674 to 4,958 s each on 4 vCPUs (AMD EPYC).", "r²SCAN+rVV10 relaxation in VASP, 6 runs (98 to 102 atoms): 471 to 1,200 s each on 16 vCPUs (AMD EPYC).", "r²SCAN response to a field in VASP, with no result: 6,790 s on 16 vCPUs (AMD EPYC).", "r²SCAN+rVV10 elastic constants in VASP, 6 runs (98 to 102 atoms): 605 to 1,101 s each on 16 vCPUs (AMD EPYC, Intel Xeon).", "HSE06 levels in VASP, 4 runs (98 to 102 atoms): 133 to 180 s each on 16 vCPUs (AMD EPYC).", "r²SCAN optical spectrum in VASP, 4 runs (98 to 102 atoms): 395 to 586 s each on 16 vCPUs (AMD EPYC).", "r²SCAN response to a field in VASP, 3 runs (98 to 102 atoms): 843 to 2,887 s each on 16 vCPUs (AMD EPYC).", "r²SCAN+rVV10 force constants in VASP, 3 runs (98 to 102 atoms): 454 to 840 s each on 16 vCPUs (AMD EPYC, Intel Xeon)."]}